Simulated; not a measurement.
{"formula": "ScHfMn4", "space_group": "F-43m", "property": "Bader charges", "method": {"name": "r²SCAN, with Bader's analysis of the density", "program": "our DFT code", "known_error": "In our tests on over 100 crystals, our DFT code's and VASP's mean charges of an element differed by 0.01 e in the median, and by about 0.3 e at most, in perchlorates, where our DFT code's match a calculation with all the electrons."}, "notes": ["A Bader charge is not an oxidation state: in a salt it's usually smaller, and in an alloy it also counts how the atoms share the space.", "Our own script averages the atoms' charges, and gives any maximum of the density on a bond between two like atoms of a non-metal or metalloid to those atoms.", "Electrons between the atoms, as in an electride, count as an atom's unless the density has a maximum there.", "The values leave out spin–orbit coupling.", "The remaining notes are on the crystal's structure and ground state.", "r²SCAN can give a metal moments that are too large, or that the real one lacks, and can choose the wrong order.", "r²SCAN's large moments on Mn made several metals' volumes over 5% too large in our tests."], "caution": "The crystal's structure or ground state is in some doubt; see the notes after the results.", "structure": {"cell": {"a": 7.271}, "sites": [["Sc", "4a", 0, 0, 0], ["Hf", "4c", 0.25, 0.25, 0.25], ["Mn", "16e", 0.6249, 0.6249, 0.6249]], "relaxed_in": "r²SCAN", "starting_structure": "a calculated one from the Alexandria database"}, "values": {"mean_charges_e": {"Sc": 1.46, "Hf": 1.1, "Mn": -0.64}, "mean_basin_volumes_Å3": {"Sc": 11.2, "Hf": 16.9, "Mn": 17.0}}, "ground_state": {"method": "r²SCAN", "program": "our DFT code", "energy_above_hull_meV_per_atom": 38, "magnetic_order": "antiferromagnetic"}, "notes_on_the_results": {"notes": ["The remaining notes are on the crystal's structure and ground state.", "In its magnetic order, a distortion strains the crystal by up to 2.7%, which is averaged out in the structure that is given."]}, "run_times": {"this_property": ["Our DFT code, r²SCAN single point with Bader charges (6 atoms, 1,024 k-points, spin-polarised): 45 s on 16 vCPUs (AMD EPYC)."]}}